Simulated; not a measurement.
{"formula": "Co4CuAl5", "space_group": "P4/mmm", "property": "phonon-limited electrical resistivity", "method": {"name": "An attempt at harmonic phonons and their coupling to the electrons by linear response in r²SCAN, without spin–orbit coupling, and then at the Boltzmann equation, whose result our own script scales to the converged plasma energy", "program": "dft", "known_error": "In our tests it gave 0.35 to 1.6 times the measured resistivities of 37 compounds, and typically 0.85 times."}, "notes": ["The remaining notes are on the crystal's structure and ground state.", "r²SCAN puts the magnetic metals Cr, Fe and Co too low in energy beside many of their compounds, so one that has been made can seem unstable, most of all where that element is among its competing phases.", "r²SCAN can give a metal moments that are too large, or that the real one lacks, and can choose the wrong order."], "caution": "Some of these results are doubtful; see the notes after them.", "structure": {"cell": {"a": 2.838, "c": 14.507}, "sites": [["Co", "2g", 0, 0, 0.2054], ["Co", "2g", 0, 0, 0.4023], ["Cu", "1a", 0, 0, 0], ["Al", "1d", 0.5, 0.5, 0.5], ["Al", "2h", 0.5, 0.5, 0.1098], ["Al", "2h", 0.5, 0.5, 0.3047]], "relaxed_in": "r²SCAN", "starting_structure": "a calculated one from the Open Quantum Materials Database"}, "values": {"resistivity_300K_microohm_cm": null}, "ground_state": {"method": "r²SCAN", "program": "dft", "energy_above_hull_meV_per_atom": 5, "magnetic_order": "antiferromagnetic"}, "notes_on_the_results": {"notes": ["No value is given. The ground state has moments, which a run in PBEsol didn't keep, and this calculation is of the crystal without them.", "The run's numbers follow all the same. They may be far off.", "The DFT code relaxed the crystal again in r²SCAN, where its volume is 1.0% smaller. Linear response gave its harmonic phonons and their coupling to the electrons, on a mesh that stands for a supercell 11 Å wide. The electrons' smearing of 0.4 eV, with which the phonons were calculated, can hide a weak charge-density wave. For the sums over the Fermi surface, the phonons and their coupling were interpolated onto a much denser mesh.", "By the Boltzmann equation, phonons give a perfect crystal 5.48 μΩ cm at 300 K, as the inverse of its mean conductivity. It is 5.60 in the plane of a and b, and 5.25 along c.", "Carriers, in r²SCAN: a plasma energy of 3.72 eV, 0.31 states per eV per atom at the Fermi level, and a root mean square speed of 0.45 × 10⁶ m/s. The plasma energy is a root mean square over directions. It is 3.66 in the plane of a and b, and 3.83 along c.", "Scattering: λ = 0.08, and λ_tr = 0.08 with each collision counted by how much it turns the current. Half of λ_tr comes from phonons under 28.2 meV. The lifetime, by Drude's formula, is 64.5 fs.", "In μΩ cm, the resistivity is 1207 λ_tr over the square of the plasma energy in eV, times 0.89 for how fully 300 K excites the phonons, and times 0.91 for the rest: the current favours the states that scatter least, and the bands change within kT of the Fermi level. With only the temperature and the phonons' excitation changed, as in Ziman's formula, it rises by 0.410% per K at 300 K, and falls to 0.50 μΩ cm at 77 K, where that formula errs high. Half of the resistivity at 77 K comes from phonons under 17.5 meV.", "The mean free path, weighted by the current, is 51.9 nm. A square wire 8 nm wide along c, the best of three directions at right angles, would have 29.8 μΩ cm, if its walls scatter every electron diffusely. Wires in other directions may differ: in our two tests on cubic metals, they gave up to 7% more in NiAl, and about twice as much in ReO₃.", "By Drude's formula, the resistivity is scaled from the plasma energy on the Fermi surface's mesh to the converged one. The mean free path isn't scaled, and its change with the mesh isn't given. With an eighth of the points on the mesh for the Fermi surface, the resistivity comes out within 1%, and the wire's differs by under 1%. The full mesh's density of states is within 3% of the converged one. The phonons' own mesh wasn't refined. At q = (0, 0, 0.5), q = (0.5, 0, 0.5) and q = (0.5, 0.5, 0.5) in the reciprocal axes of the cell that is given, where a distortion would double the primitive cell, the phonons are merely interpolated, so an instability there could be missed.", "The remaining notes are on the crystal's structure and ground state.", "In its magnetic order, a distortion strains the crystal by up to 0.9%, which is averaged out in the structure that is given."]}, "run_times": {"this_property": ["r²SCAN single point, 2 runs (10 atoms): 7 s (72 k-points) and 13 s (784 k-points) on 4 vCPUs (Intel Xeon).", "r²SCAN relaxation (10 atoms, 324 k-points, 5 steps): 11 s on 4 vCPUs (Intel Xeon).", "r²SCAN DFPT electron–phonon coupling with its ground state, Boltzmann resistivity and Eliashberg equations (10 atoms, 432 k-points, 16-point q-mesh, 8,192-point fine k- and q-mesh): 19 min on 60 vCPUs (Intel Xeon).", "Together these used 19 vCPU-hours."]}}